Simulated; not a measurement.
{"formula": "Sr7Sn3N2", "space_group": "Cmmm", "property": "plasma frequency and Fermi velocity", "method": {"name": "r²SCAN", "program": "The DFT code and BoltzTraP2 26.3.1", "known_error": "In our tests on 28 metals, its plasma frequencies missed the measured ones by 13% in the median and were mostly too high, most of all in the magnets Fe and FeSn, at 1.7 and 2.6 times the measured."}, "notes": ["BoltzTraP2 interpolated the bands from 741 irreducible k-points. The sums over the Fermi surface are at 300 K, without spin–orbit coupling. The plasma frequency is Drude's, unscreened. All electrons are taken to have one mean free path λ, which isn't calculated. Correlations that make electrons heavier are left out."], "caution": "Some of these results are doubtful; see the notes after them.", "structure": {"cell": {"a": 5.16, "b": 25.616, "c": 5.284}, "sites": [["Sr", "2a", 0, 0, 0], ["Sr", "4i", 0, 0.1991, 0], ["Sr", "4i", 0, 0.4024, 0], ["Sr", "4j", 0, 0.0964, 0.5], ["Sn", "2c", 0.5, 0, 0.5], ["Sn", "4j", 0, 0.2886, 0.5], ["N", "4i", 0, 0.1047, 0]], "relaxed_in": "r²SCAN", "starting_structure": "a calculated one from the Open Quantum Materials Database"}, "values": {"plasma_frequency_eV": 1.4, "rms_fermi_velocity_1e5_m_per_s": 4.17, "resistivity_times_mean_free_path_1e-16_ohm_m2": 115, "lowest_plasma_frequency_eV": 0.56, "highest_plasma_frequency_eV": 1.88, "resistivity_times_mean_free_path_along_best_axis_1e-16_ohm_m2": 64.9, "resistivity_times_mean_free_path_along_worst_axis_1e-16_ohm_m2": 520}, "ground_state": {"method": "r²SCAN", "program": "dft", "energy_above_hull_meV_per_atom": 0, "magnetic_order": "none"}, "notes_on_the_results": {"notes": ["The plasma frequency is 1.88 eV along a, 1.43 along c and 0.56 along b, with a root mean square of 1.40. On their own k-mesh, these sums have 0.13 states per eV and atom at the Fermi level.", "The resistivity times λ is 64.9 × 10⁻¹⁶ Ω m² along a, 113 along c and 520 along b, with a harmonic mean of 115.", "In this method it has few carriers, whose number rests on a slight overlap of the bands, so these figures are only rough."]}, "run_times": {"this_property": ["r²SCAN single point with band energies, 7 runs (12 atoms, 160 k-points): from 18 s (bands at 125 k-points) to 32 s (bands at 741 k-points) on 16 vCPUs (AMD EPYC), summing to 2.9 min.", "BoltzTraP2, band interpolation and Boltzmann transport, 4 runs (12 atoms): from 3 s (4 bands, 56 irreducible k-points) to 5 s (5 bands, 741 irreducible k-points) on 4 vCPUs (AMD EPYC), summing to 14 s.", "Together these used 47 vCPU-minutes."]}}